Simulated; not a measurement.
{"formula": "KNaNdTaO5", "space_group": "P4/nmm", "property": "large polarons", "method": {"name": "r²SCAN, by Fröhlich's model and Feynman's solution of it, from the band masses, the Born charges and the vibrations at Γ", "program": "our DFT code", "known_error": "In our tests on six simple semiconductors and halides, the electrons' coupling lay within 20% of the value that follows from measurements in five (listed by Devreese, arXiv:cond-mat/0004497) and was half of it in CuCl (whose measured phonon we took from memory), and holes, edges of d or f bands and compounds of Pb, Bi or Po weren't tested; none of those tests used our PAW files with 4f in the core."}, "notes": ["Spin–orbit coupling is left out. Where an edge is made of the levels of Ta, other than s levels, it can change that carrier's mass severalfold, and the other values change with the mass.", "With 4f held in the core, the band edges are those of the other electrons, and the real crystal may have a 4f level between them.", "Masses are in electron masses, at the polar phonons' energy from each band edge, and α is the Fröhlich coupling. The model leaves out short-range forces, which can trap a carrier whatever its α.", "The remaining notes are on the crystal's structure and ground state.", "Nd is calculated as trivalent, with its 4f electrons held in the core, so their moment and levels are left out. Its PAW file is pslibrary's, regenerated with an added f projector that was set by agreement with VASP.", "The gap in r²SCAN is usually too narrow, but the 4f levels that are left out, above all Pr's and Tb's, can really lie inside a wide gap, and make the real one narrower still.", "The ground state's values with spin–orbit coupling are our DFT code's without it, plus the changes that VASP finds in r²SCAN, since our DFT code can't add it with our PAW files that hold 4f electrons in the core."], "caution": "Some of these results are doubtful; see the notes after them.", "values": {"electron_frohlich_coupling": 3.79, "electron_polaron_binding_meV": 199, "electron_polaron_mass_m_e": 2.2, "hole_frohlich_coupling": 6.36, "hole_polaron_binding_meV": null, "hole_polaron_mass_m_e": null, "mean_longitudinal_polar_phonon_meV": 50}, "structure": {"origin_choice": 2, "cell": {"a": 5.742, "c": 8.246}, "sites": [["K", "2a", 0.75, 0.25, 0], ["Na", "2c", 0.25, 0.25, 0.2409], ["Nd", "2b", 0.75, 0.25, 0.5], ["Ta", "2c", 0.25, 0.25, 0.7431], ["O", "2c", 0.25, 0.25, 0.9664], ["O", "8j", 0.0201, 0.0201, 0.6726]], "relaxed_in": "r²SCAN", "starting_structure": "a calculated one from the Materials Project"}, "ground_state": {"method": "r²SCAN", "program": "our DFT code", "energy_above_hull_meV_per_atom": 0, "magnetic_order_without_4f_moments": "none"}, "notes_on_the_results": {"notes": ["ε∞ is 3.27 and ε₀ is 12.3, and 1/ε∞ − 1/ε₀, as a mean over directions, is 0.224. The longitudinal polar modes that screen most lie between 20 and 93 meV. One mean stands for them only roughly.", "Electrons, at Z: the conductivity mass is 0.91, and α uses ⟨√m⟩² = 0.93. Summed over the polar modes, α is 3.79, and with a mean phonon of 50 meV the length √(ħ/2mω) is 9.1 Å. The polaron is bound by 199 meV, and its mass is 2.2.", "Holes, at Γ: the conductivity mass is 1.9, and α uses ⟨√m⟩² = 2.4. Summed over the polar modes, α is 6.36, and with a mean phonon of 47 meV the length √(ħ/2mω) is 5.8 Å. The polaron is bound by 340 meV, and its mass is 120. With the band's anisotropy, the coupling is taken to add to the polaron's mass as α = 9.07 would in a round band. By direction and band, the masses run from about 1.1 to 30 or more, so one mass stands for them only roughly. The polaron's binding and mass count as no value, since so strongly coupled a carrier may well trap itself and hop, which a large polaron's model doesn't describe."]}, "run_times": {"this_property": ["Our DFT code, r²SCAN DFPT Γ-point phonons, permittivity and Born charges with their ground state (18 atoms, 36 k-points): 2.6 min on 16 vCPUs (AMD EPYC).", "Our DFT code, r²SCAN single point with band energies, 2 runs (18 atoms, 36 k-points, bands at 49 k-points): 7 s each on 16 vCPUs (AMD EPYC).", "Together these used 46 vCPU-minutes."]}}